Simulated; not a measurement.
{"formula": "TiSnO4", "space_group": "Cm", "property": "point defect", "of": {"defect": "Nb on Ti's site", "site": ["Ti", "2a", 0.3414, 0, 0.8175]}, "method": {"name": "HSE06 supercell at one k-point, with the atoms held where r²SCAN left them after a search in PBEsol, and corrected for its size", "program": "VASP 6.6.1, with our DFT code for the band gap and the permittivities, and pydefect 0.10.1 for the correction"}, "notes": ["Only the nearest neighbours are listed, so longer bonds may be left out.", "In such a compound of Ti, HSE06's gap may be too wide as well as too narrow, and the levels' depths err with it.", "The remaining notes are on the crystal's structure and ground state.", "The gap in r²SCAN is typically 20 to 30% too narrow, by our tests."], "caution": "Some of these results are doubtful; see the notes after them.", "structure": {"cell": {"a": 9.078, "b": 6.603, "c": 7.346, "beta": 112.33}, "sites": [["Ti", "2a", 0, 0, 0], ["Ti", "2a", 0.02, 0, 0.5073], ["Ti", "2a", 0.3414, 0, 0.8175], ["Sn", "2a", 0.343, 0, 0.317], ["Sn", "2a", 0.6761, 0, 0.1499], ["Sn", "2a", 0.6811, 0, 0.6532], ["O", "2a", 0.1153, 0, 0.7772], ["O", "2a", 0.2446, 0, 0.5303], ["O", "2a", 0.4383, 0, 0.1052], ["O", "2a", 0.5667, 0, 0.8463], ["O", "2a", 0.7909, 0, 0.4534], ["O", "2a", 0.9136, 0, 0.1893], ["O", "4b", 0.0144, 0.297, 0.4802], ["O", "4b", 0.1692, 0.1922, 0.1442], ["O", "4b", 0.351, 0.3019, 0.829]], "relaxed_in": "r²SCAN", "starting_structure": "a calculated one from the Materials Project"}, "values": {"host_band_gap_eV": 3.67, "stable_charges": [1, 0], "further_charges_may_be_stable": true, "transition_levels": [{"charges": "+1/0", "above_valence_band_eV": 3.06, "below_conduction_band_eV": 0.61}]}, "ground_state": {"method": "r²SCAN", "program": "our DFT code", "energy_above_hull_meV_per_atom": 34, "magnetic_order": "none"}, "notes_on_the_results": {"notes": ["Charges from +1 to −1 were calculated, in a supercell of 90 atoms whose images lie 9.9 Å apart. There, at one mean-value k-point, away from Γ, VASP relaxed 13 defect structures with PBEsol, and then, with r²SCAN, the best at each charge that the defect held. A relaxation stops, often at its first step in the second functional, once it is predicted to gain under 4 meV more in the first or 8 meV in the second, and that gain is counted. One that runs out of steps may have up to 50 meV left. The size correction (after Kumagai and Oba) uses a static permittivity of 19 to 59 by axis. Of three sites it is on the one that is lowest at a charge of +1, by 0.08 and 0.11 eV in PBEsol. Its other charges were started only there, and on another site its levels may differ.", "VASP then ran HSE06 on three of the defect's structures and on the perfect cell, with the atoms held. Those are the states that were stable in r²SCAN or might become so, with any other spin that lay lowest in PBEsol but that neither of the two could hold, and the hybrid hasn't tested any other charge. The valence-band top is the perfect cell's highest level, moved by r²SCAN's step from its k-point to the true top, and the gap of 3.7 eV is HSE06's by our DFT code. These values leave out spin–orbit coupling, which hardly changes the ground state's gap.", "As the Fermi level rises through the gap, the defect's charge goes from +1 to 0. (+1/0) lies 3.06 eV above the valence-band top and 0.61 eV below the conduction-band bottom. No negative state was found to be stable in the gap (but no starting structure put a second electron into the first one's distortion).", "Counting from the valence-band top, the study from r²SCAN's energies, in the same gap, has (+1/0) at 3.04 eV. That study's energy at a charge of 0 isn't plain r²SCAN's, whose self-interaction tends to spread a carrier. The trapped electron's energy is taken from its orbital, as calculated in the same structure without that carrier.", "At a charge of +1, it has 6 O at 1.97 to 2.05 Å, where Ti had 6 O at 1.95 to 2.00 Å. At a charge of 0, with one unpaired electron and 85% of the atoms' spin on one Ti and one Nb, it has 6 O at 1.96 to 2.11 Å, where Ti had 6 O at 1.95 to 2.00 Å.", "With self-interaction taken out, the study in r²SCAN traps an electron 0.63 eV from the conduction-band bottom, at a charge of 0. Methods can differ by half an eV or more on such a carrier, even on one structure.", "Where Nb has a partly filled d or f shell, its levels are less sure, since its structures and spins come from semilocal functionals, and a hybrid too can misplace such a shell. At a charge of −1 the extra electrons spread widely from each of the search's usual starting structures that settled in PBEsol, whose conduction band lies too low. So four distorted starting structures were relaxed again at a k-point where that band lies 0.23 eV higher. None gave a settled structure with those electrons localised in the gap. A DX centre isn't ruled out.", "The remaining notes are on the crystal's structure and ground state.", "Another structure of this formula, one from the Materials Project in space group Cmmm, lies 9 meV per atom below the crystal."], "on_the_method": {"known_error": "Twenty donors' levels were 0.13 eV from measured ones on average, but the eight deeper than 0.1 eV were 0.3 off and the worst 1.2."}}, "run_times": {"this_property": ["Our DFT code, r²SCAN single point (18 atoms, 48 k-points): 13 s on 4 vCPUs (AMD EPYC).", "Our DFT code, HSE06 single point (18 atoms, 48 k-points): 56 s on 16 vCPUs (AMD EPYC).", "Our DFT code, r²SCAN single point with band energies (18 atoms, 100 k-points, bands at 4 k-points): 22 s on 4 vCPUs (AMD EPYC).", "Our DFT code, r²SCAN DFPT Γ-point phonons, permittivity and Born charges with their ground state (18 atoms, 75 k-points, further k-points of its own for the field's response): 65 s on 16 vCPUs (AMD EPYC).", "pydefect, finite-size charge corrections, 22 runs: 2 to 5 s each on 4 vCPUs, summing to 53 s.", "Its runs, timed or not, include those on the perfect crystal, and the semilocal search for the defect's structures."]}}